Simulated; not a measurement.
{"formula": "Ag2HgSnTe3S", "space_group": "Cm", "property": "point defect", "of": {"defect": "N on Te's site", "site": ["Te", "4b", 0.1214, 0.2446, 0.7298]}, "method": {"name": "HSE06 supercell at one k-point, with the atoms held where r²SCAN+rVV10 left them after a search in PBEsol, and corrected for its size", "program": "VASP 6.6.1, with our DFT code for the band gap and the permittivities, our DFT code for the step to the valence-band top, and pydefect 0.10.1 for the correction", "known_error": "Only two deep acceptors' levels were checked, which were 0.06 and 0.13 eV deeper than measured. Any check of this hybrid's levels against measurement, here or in the notes, used r²SCAN's step from the supercell's highest filled level to the valence-band top. None was repeated with the hybrid's own step, which is used here. That step is calculated in our DFT code, and is taken to be the same in VASP. At its one k-point the perfect supercell has relaxed to a structure that differs by 0.06 Å (root mean square) from the crystal's own cell. The band edges are that cell's, and the supercell's may differ, so the levels' places in the gap are less sure."}, "notes": ["Charges from +1 to −1 were calculated, in a supercell of 48 atoms whose images lie 11.8 Å apart. There, at one mean-value k-point, away from Γ, VASP relaxed eleven defect structures with PBEsol, and then, with r²SCAN+rVV10, the best at each charge that the defect held. A relaxation stops, often at its first step in the second functional, once it is predicted to gain under 4 meV more in the first or 8 meV in the second, and that gain is counted. One that runs out of steps may have up to 50 meV left. The size correction (after Kumagai and Oba) uses a static permittivity of 12.9 to 16.4 by axis, from our DFT code's perturbation theory with r²SCAN. That functional gives this crystal a direct gap of only 0.28 eV, so the permittivity is a rough one, from a coarse k-mesh that avoids the points of high symmetry. Of two sites it is on the one that is lowest at a charge of −1, by 0.07 eV in PBEsol. Its other charges were started only there, and on another site its levels may differ.", "Only the nearest neighbours are listed, so longer bonds may be left out.", "A shallow level's depth isn't the hybrid's own, since the model takes its mass and permittivity from the study in r²SCAN.", "The remaining notes are on the crystal's structure and ground state.", "The ground state's two gaps alone don't show whether spin–orbit coupling has inverted the bands.", "r²SCAN+rVV10 puts Cu's and Ag's filled d levels too high, so such a compound's gap is typically 0.6 to 1.1 eV too narrow, and can close."], "caution": "Some of these results are doubtful; see the notes after them.", "structure": {"cell": {"a": 8.739, "b": 8.94, "c": 7.628, "beta": 124.69}, "sites": [["Ag", "4b", 0, 0.219, 0], ["Hg", "2a", 0.5279, 0, 0.4713], ["Sn", "2a", 0.0243, 0, 0.4622], ["Te", "2a", 0.6351, 0, 0.1879], ["Te", "4b", 0.1214, 0.2446, 0.7298], ["S", "2a", 0.1451, 0, 0.2423]], "relaxed_in": "r²SCAN+rVV10", "starting_structure": "a calculated one from the Open Quantum Materials Database"}, "values": {"host_band_gap_eV": 0.55, "stable_charges": [0, -1], "transition_levels": [{"charges": "0/-1", "above_valence_band_eV": 0.03, "below_conduction_band_eV": 0.52, "kind": "shallow acceptor"}]}, "ground_state": {"method": "r²SCAN+rVV10", "program": "our DFT code", "energy_above_hull_meV_per_atom": 46, "magnetic_order": "none"}, "notes_on_the_results": {"notes": ["VASP then ran HSE06 on three of the defect's structures and on the perfect cell, with the atoms held. Those are the states that were stable in r²SCAN or might become so, and the hybrid hasn't tested any other charge. The valence-band top is the perfect cell's highest level, moved by HSE06's own step from its k-point to the true top, and the gap of 0.6 eV is HSE06's by our DFT code. These values leave out spin–orbit coupling, which narrows the ground state's gap by 0.10 eV. The step from the perfect cell's highest filled level to the valence-band top is 0.24 eV, by two HSE06 runs in our DFT code on r²SCAN+rVV10's structures: the perfect supercell at its one k-point, and the crystal's own cell on a k-mesh. Having only one k-point shifts that level, usually downwards through the exact exchange, and counting the step from it cancels that error.", "As the Fermi level rises through the gap, the defect's charge goes from 0 to −1. (0/−1) is shallow: no deeper state of its hole was found, and a hydrogen-like model with a calculated band mass of 0.44 free-electron masses binds it by roughly 0.028 eV. No positive state was found to be stable in the gap (though the crossing (+1/−1) lies only 0.13 eV inside the valence band).", "At a charge of −1, it has 1 Sn at 2.04 Å, 1 Hg at 2.21 Å and 2 Ag at 2.24 Å, where Te had 2 Ag at 2.75 to 2.81 Å, 1 Sn at 2.77 Å and 1 Hg at 2.82 Å, and lies 0.3 Å off the site, and 2 Ag atoms have moved 0.6 to 0.7 Å towards the defect's site.", "At a charge of +1 at least one starting structure didn't settle, or rearranged the whole cell, and is left out."]}, "run_times": {"this_property": ["Our DFT code, r²SCAN single point, 2 runs (8 atoms): 10 s (36 k-points) and 34 s (144 k-points) on 4 vCPUs (Intel Xeon).", "Our DFT code, r²SCAN single point with band energies (8 atoms, 100 k-points, bands at 147 k-points): 38 s on 16 vCPUs (Intel Xeon).", "Our DFT code, r²SCAN single point with band energies, 3 runs (8 atoms, 100 k-points): from 17 s (bands at 15 k-points) to 20 s (bands at 20 k-points) on 4 vCPUs, summing to 56 s.", "Our DFT code, HSE06 single point with band energies, 2 runs (8 atoms, 75 k-points): 3.3 min (bands at 5 k-points) and 3.8 min (bands at 4 k-points) on 16 vCPUs (AMD EPYC).", "Our DFT code, HSE06 single point (8 atoms, 75 k-points): 2.4 min on 16 vCPUs (AMD EPYC).", "Our DFT code, r²SCAN single point with band energies (8 atoms, 75 k-points, bands at 4 k-points): 21 s on 4 vCPUs (AMD EPYC).", "Our DFT code, r²SCAN DFPT permittivity and Born charges with their ground state (8 atoms, 32 k-points): 2.2 min on 16 vCPUs (AMD EPYC).", "Our DFT code, r²SCAN DFPT Γ-point phonons with their ground state (8 atoms, 32 k-points): 12 min on 16 vCPUs (AMD EPYC).", "pydefect, finite-size charge corrections, 12 runs: 2 s each on 4 vCPUs, summing to 24 s.", "Our DFT code, HSE06 single point of the perfect supercell for the step to the valence-band top (48 atoms, 1 k-point): 38 s on 16 vCPUs (Intel Xeon).", "Our DFT code, HSE06 single point with band edges for the step to the valence-band top (8 atoms, 100 k-points): 20 s on 16 vCPUs (Intel Xeon).", "Its runs, timed or not, include those on the perfect crystal, and the semilocal search for the defect's structures."]}}